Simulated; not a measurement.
{"formula": "Ba2Pd6CuSi", "space_group": "C2/m", "property": "orbital make-up of the electronic states", "method": {"name": "r²SCAN, with Löwdin's projections of the states", "program": "our DFT code", "known_error": "In our tests on 61 crystals, our DFT code and VASP agreed within 0.05 eV on a centre and 1 point on a share nine times in ten, but another choice of orbitals often changes a share by 10 to 60% of itself, and typically moves a centre by 0.1 eV, or by 0.3 for an early metal's d and 0.7 for a metal's p."}, "notes": ["Our DFT code projects the states on free atoms' orbitals, made orthogonal by Löwdin's method, and our own script averages over energy, so counts and shares are approximate.", "A shell's centre is the mean energy of the middle 80% of its filled states, over all its element's atoms, and its marks are the means around their 10% and 90% points. Its count includes its share of the bonds, so a formally empty shell has one too.", "Energies are from the Fermi level, and states are counted down to −12 eV, or −17 for Ba 5p and Si 3p. A shell may have gaps between its marks, so its centre is a mean and needn't be a level. Weight in a distant band can pull a mark far out, and the centre too.", "Densities of states are of both spins, and are converged to about 5%, except beside narrow peaks and in dips. Those at the Fermi level are averaged over about 0.1 eV, so beside a steep edge they take in its tail.", "The rest of the states lies in shells that aren't named, such as most elements' outer s, or in no orbital, as between the atoms. Most metals' empty p shells aren't projected on, so their neighbours' counts and shares take in part of that weight.", "The empty d shell of Ba is projected on for the shares, and not for the counts.", "The d shell of Ba is wide enough to take in part of the neighbours' states, so its weight at the Fermi level can be too high.", "These states are calculated without spin–orbit coupling, which would split Ba 5p."], "structure": {"cell": {"a": 11.844, "b": 5.663, "c": 8.062, "beta": 129.2}, "sites": [["Ba", "4i", 0.2649, 0, 0.8141], ["Pd", "4i", 0.2515, 0, 0.3777], ["Pd", "8j", 0.0207, 0.2449, 0.2872], ["Cu", "2a", 0, 0, 0], ["Si", "2d", 0, 0.5, 0.5]], "relaxed_in": "r²SCAN", "starting_structure": "a calculated one from the Alexandria database"}, "values": {"filled_shells": {"Ba 5p": {"electrons_per_atom": 6.0, "centre_eV": -13.27, "lower_mark_eV": -13.4, "upper_mark_eV": -12.6}, "Pd 4d": {"electrons_per_atom": 9.5, "centre_eV": -2.7, "lower_mark_eV": -4.3, "upper_mark_eV": -1.3}, "Cu 3d": {"electrons_per_atom": 9.8, "centre_eV": -2.35, "lower_mark_eV": -3.6, "upper_mark_eV": -1.4}, "Si 3p": {"electrons_per_atom": 2.8, "centre_eV": -3.67, "lower_mark_eV": -5.7, "upper_mark_eV": -0.7}}, "states_at_the_fermi_level_per_eV_per_atom": 0.33, "mean_states_per_eV_per_atom_in_ranges_from_the_fermi_level": {"−1.5 to 0 eV": 0.75, "−0.3 to 0 eV": 0.31, "0 to 0.3 eV": 0.34, "0 to 1.5 eV": 0.34}, "shares_at_the_fermi_level_percent": {"Pd 4d": 30, "Si 3p": 18, "Ba 5d": 13, "Cu 3d": 3, "the rest": 35}, "states_at_the_fermi_level_per_eV_per_atom_of_its_element": {"Ba 5d": 0.22, "Pd 4d": 0.16, "Cu 3d": 0.095, "Si 3p": 0.6}}, "ground_state": {"method": "r²SCAN", "program": "our DFT code", "energy_above_hull_meV_per_atom": 55, "magnetic_order": "none"}, "notes_on_the_results": {"notes": ["Within 1.5 eV of the Fermi level the density of states, per eV and atom and averaged over about 0.1 eV, is highest (2.11) at the lower end of that range. Within 1.5 eV of the Fermi level it is lowest (0.22) at −0.45 eV."]}, "run_times": {"this_property": ["Our DFT code, r²SCAN single point with density of states, 2 runs (10 atoms, 8×8×8 k-mesh, 14×14×14 k-mesh for the density of states): 84 to 87 s each on 16 vCPUs (AMD EPYC).", "Of these, the runs added for the analysis of the shells (methods run: r²SCAN) used 22 vCPU-minutes.", "Of these, the runs added for the analysis of the Fermi level (methods run: r²SCAN) used 23 vCPU-minutes.", "A calculation may also rest on runs that weren't added for it."]}}